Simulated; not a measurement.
{"formula": "Ca2Pt4P3", "space_group": "I-4m2", "property": "electron–phonon coupling and superconductivity", "method": {"name": "An attempt at harmonic phonons and their coupling to the electrons by linear response in r²SCAN, without spin–orbit coupling", "program": "dft", "known_error": "In our tests, several metals that have been made had an imaginary phonon in PBEsol, and of the 48 that didn't, three had one in r²SCAN."}, "structure": {"cell": {"a": 4.106, "c": 19.044}, "sites": [["Ca", "4e", 0, 0, 0.1292], ["Pt", "4e", 0, 0, 0.306], ["Pt", "4f", 0, 0.5, 0.5], ["P", "2c", 0, 0.5, 0.25], ["P", "4e", 0, 0, 0.4258]], "relaxed_in": "r²SCAN", "starting_structure": "a calculated one, made by putting other elements into a structure from the Materials Project or the Crystallography Open Database and relaxing it with the learned potential PET-OMat"}, "values": {"electron_phonon_coupling_lambda": null, "superconducting_temperature_K": null}, "ground_state": {"method": "r²SCAN", "program": "dft", "energy_above_hull_meV_per_atom": 12, "magnetic_order": "none"}, "notes_on_the_results": {"notes": ["No value is given. In r²SCAN it has an imaginary harmonic phonon, of 3.0i meV at q = (0.33, 0, 1) in the reciprocal axes of the cell that is given. The crystal may distort, or be held by its atoms' own motion, or the functional may be wrong. A mode this small can also come from too few k-points. In that phonon, Pt has 87% of the atoms' mean square displacement. That displacement is 100% in the plane of a and b. Of the mean square motion between Pt and its nearest neighbours (P), 2% is along the bonds and the rest across them. Spin–orbit coupling is left out, which may matter with Pt."]}, "run_times": {"this_property": ["r²SCAN single point, 2 runs (9 atoms): 8 s (64 k-points) and 26 s (576 k-points) on 4 vCPUs (Intel Xeon).", "r²SCAN relaxation (9 atoms, 243 k-points, 5 steps): 38 s on 4 vCPUs (Intel Xeon).", "r²SCAN DFPT electron–phonon coupling with its ground state, Boltzmann resistivity and Eliashberg equations, stopped early after an imaginary phonon (9 atoms, 243 k-points, 9-point q-mesh): 3.0 min on 60 vCPUs (Intel Xeon).", "Together these used 3.0 vCPU-hours."]}}